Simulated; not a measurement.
{"formula": "AcBeAlO4", "space_group": "I-4", "property": "refractive index and optical absorption", "method": {"name": "r²SCAN by independent particles, moved to HSE06's gap, without excitons, local fields, phonons or spin–orbit coupling", "program": "dft", "known_error": "In our tests on 54 crystals with direct gaps over 1.2 eV, it missed the refractive index measured below the gap by 3% on average, while Abbe numbers were about a quarter too high, and absorption near the edge was often only half the measured."}, "notes": ["The remaining notes are on the crystal's structure and ground state.", "The gap in r²SCAN is typically 20 to 30% too narrow, by our tests.", "With spin–orbit coupling a gap in r²SCAN is usually too narrow, so it needn't be nearer the real one than the gap without."], "caution": "Some of these results are doubtful; see the notes after them.", "structure": {"cell": {"a": 5.153, "c": 7.074}, "sites": [["Be", "2a", 0, 0, 0], ["Al", "2c", 0, 0.5, 0.25], ["Ac", "2d", 0, 0.5, 0.75], ["O", "8g", 0.1263, 0.2465, 0.1124]], "relaxed_in": "r²SCAN", "starting_structure": "a calculated one from the Alexandria database"}, "values": {"refractive_index_at_long_wavelengths": 1.75, "electronic_permittivity": 3.08, "refractive_index_at_589_nm": 1.77, "refractive_index_at_589_nm_by_polarisation": {"across c": 1.78, "along c": 1.77}, "birefringence_at_long_wavelengths": 0.007, "birefringence_at_589_nm": 0.007, "abbe_number": 58, "onset_of_direct_absorption_at_1_per_μm_eV": 6.33, "onset_above_band_gap_eV": 0.62, "onset_of_direct_absorption_at_10_per_μm_eV": 7.4, "direct_absorption_at_589_nm_per_μm": 0, "efficiency_of_an_ideal_solar_cell_0.5_μm_thick_by_direct_absorption_percent": 0.0}, "ground_state": {"method": "r²SCAN", "program": "dft", "energy_above_hull_meV_per_atom": 96, "magnetic_order": "none"}, "notes_on_the_results": {"notes": ["Every transition is moved up by 1.01 eV, which makes the least direct gap 5.71 eV, as in HSE06. That is also its band gap.", "The transition across r²SCAN's least direct gap, at Γ, is weak: its Kane energy 2|p|²/m is 0.44 eV, as a mean over polarisations (0.66 across c and 0.00 along c). That is summed over the 2 transitions within about 0.03 eV of the lowest. The first transition at that point whose mean Kane energy is 1 eV or more lies 0.61 eV higher.", "Direct absorption that is under 1 per μm, but can still matter in a thick piece, begins at the least direct gap of 5.71 eV.", "Some polarisation reaches 1 per μm at 6.31 eV, and at 6.64 eV all of them do, a spread of 0.33 eV. By axis, it is first reached at 6.64 eV across c and 6.31 eV along c.", "Up to 13 eV, the mean ε₂, smoothed by 0.1 eV, has peaks of 4.5 at 9.4 eV and 4.6 at 10.4 eV.", "Spin–orbit coupling, which is left out, narrows the least direct gap by 0.17 eV, and may move the onsets by as much.", "The onsets share the error of HSE06's gap. In our tests on crystals other than halides to which it gave 4 to 6 eV, HSE06 missed 14 measured band gaps by 0.4 eV on average, nearly always too narrow, and 28 edges of absorption by as much, either way."]}, "run_times": {"this_property": ["HSE06 single point (7 atoms, 4×4×4 k-mesh): 7 s on 16 vCPUs (Intel Xeon).", "r²SCAN single point with independent-particle optics, 2 runs (7 atoms, 192 k-points): 17 s (1 k-point for the optics, 26 empty bands) and 3.1 min (34 empty bands, k·p interpolation between the k-points) on 4 vCPUs (Intel Xeon).", "Together these used 15 vCPU-minutes."]}}